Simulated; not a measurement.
{"formula": "BeSe", "space_group": "F-43m", "property": "relaxed structure and ground state", "method": {"name": "r²SCANh", "program": "dft", "in_general": "The crystal is relaxed with density functional theory in a plane-wave PAW code, using r²SCANh, a hybrid of r²SCAN with a tenth of exact exchange, with spin. DFT starts from a learned potential's guess (PET-MAD or PET-OMat) where that lies near the starting structure, and from the starting structure too where the guess goes far. A few collinear magnetic orders are tried wherever a moment survives, and the relaxation keeps the starting symmetry unless such an order lowers it. All this is at 0 K, for perfectly ordered crystals, without zero-point energy, spin–orbit coupling, a Hubbard U or long-range dispersion forces. Here r²SCAN relaxes each crystal first and searches its magnetic orders. r²SCANh then relaxes it again on a coarser k-mesh, and its energy is corrected to the usual mesh by the change that r²SCAN shows between the two. That leaves an error of about 2 meV per atom in an insulator, and up to 20 in a metal. Where both functionals give a crystal no moments and a gap of over 0.15 eV, and r²SCAN shows that the coarser mesh displaces its structure, that is corrected in the same way."}, "values": {"volume_Å3_per_atom": 17.15, "density_g_per_cm3": 4.26, "formation_energy_eV_per_atom": -0.973, "band_gap_eV": 3.65, "least_direct_gap_eV": 5.63, "magnetic_order": "none"}, "structure": {"cell": {"a": 5.158}, "sites": [["Be", "4a", 0, 0, 0], ["Se", "4c", 0.25, 0.25, 0.25]], "relaxed_in": "r²SCANh", "starting_structure": "a calculated one from the Materials Project", "before_relaxation": {"space_group": "F-43m", "cell": {"a": 5.168}, "sites": [["Be", "4a", 0, 0, 0], ["Se", "4c", 0.25, 0.25, 0.25]]}}, "notes_on_the_results": {"notes": ["Relaxed BeSe: space group F-43m, 2 atoms in the primitive cell, 17.15 Å³ per atom, 4.26 g/cm³", "Neighbours: Be has 4 Se at 2.23 Å [BeSe₄ tetrahedron]. Se has 4 Be at 2.23 Å. The shortest Be–Be distance is 3.65 Å.", "Formation energy: −0.973 eV per atom, from hcp Be (space group P6_3/mmc) and trigonal Se (space group P3_121).", "Magnetism: no moments.", "r²SCAN had relaxed the crystal to 17.20 Å³ per atom.", "Band gap (r²SCANh): 3.65 eV, indirect, from Γ to X. The least direct gap is 5.63 eV, at Γ. On this structure r²SCAN's gap is 3.12 eV, and its least direct gap is 5.05 eV."]}, "run_times": {"this_calculation": ["r²SCAN single point, 4 runs (2 atoms): from 1 s to 5 s (both of those: 10×10×10 k-mesh) on 4 vCPUs, summing to 13 s.", "r²SCAN relaxation (2 atoms, 7×7×7 k-mesh, 3 steps): 3 s on 4 vCPUs (Intel Xeon).", "r²SCANh relaxation (2 atoms, 5×5×5 k-mesh, 3 steps): 10 s on 16 vCPUs (AMD EPYC).", "r²SCAN single point with band energies, 2 runs (2 atoms, 7×7×7 k-mesh): 1 s (bands at 68 k-points) and 1 s (bands at 11 k-points) on 4 vCPUs (AMD EPYC).", "r²SCANh single point with band energies (2 atoms, 5×5×5 k-mesh, bands at 2 k-points): 3 s on 16 vCPUs (AMD EPYC).", "Together these used 4.7 vCPU-minutes."]}}